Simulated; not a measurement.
{"formula": "Ca2MgMoO6", "space_group": "C2/m", "property": "electronic permittivity and Born charges", "method": {"name": "HSE06 perturbation theory, with the ions held, on the structure from r²SCAN", "program": "dft", "known_error": "In our tests of HSE06 on 19 crystals without moments, the electronic permittivity was typically 2% from the measured one, and at worst 35% too low."}, "notes": ["The indices and the reflectance, at normal incidence, hold well below the gap and above the vibrations, and the polarisability is by Clausius and Mossotti's relation. A single permittivity is a mean over directions, and the single index and the reflectance follow from the mean electronic permittivity. The principal indices are listed lowest first, and the birefringence is their spread.", "Tensors have x along a and y in the plane of a and b, and a Born tensor is that of the atom at its site's listed position, with a row for each direction of the field. An element's sites are numbered in the structure's order.", "The structure's stability wasn't tested in HSE06.", "The remaining notes are on the crystal's structure and ground state.", "The gap in r²SCAN is typically 20 to 30% too narrow, by our tests."], "values": {"electronic_permittivity": 4.2, "refractive_index": 2.05, "principal_refractive_indices": [2.042, 2.043, 2.065], "birefringence": 0.023, "reflectance_below_the_gap": 0.119, "electronic_polarisability_Å3_per_formula_unit": 14.2, "electronic_permittivity_tensor": [[4.26, 0, 0.01], [0, 4.17, 0], [0.01, 0, 4.17]], "born_charges_e": [{"site": "Ca", "mean": 2.47, "tensor": [[2.48, 0, 0.11], [0, 2.47, 0], [-0.28, 0, 2.46]]}, {"site": "Mg", "mean": 2.81, "tensor": [[2.77, 0, -0.39], [0, 2.81, 0], [0.44, 0, 2.83]]}, {"site": "Mo", "mean": 7.14, "tensor": [[7.42, 0, -0.01], [0, 6.99, 0], [0.04, 0, 6.99]]}, {"site": "O1", "mean": -2.48, "tensor": [[-2.49, 0, -1.1], [0, -1.64, 0], [-1.04, 0, -3.31]]}, {"site": "O2", "mean": -2.48, "tensor": [[-2.54, 0.84, 0.6], [1.0, -2.86, -0.54], [0.54, -0.57, -2.04]]}]}, "structure": {"cell": {"a": 9.425, "b": 5.474, "c": 5.479, "beta": 125.19}, "sites": [["Ca", "4i", 0.2498, 0, 0.7332], ["Mg", "2a", 0, 0, 0], ["Mo", "2d", 0, 0.5, 0.5], ["O", "4i", 0.2617, 0, 0.1668], ["O", "8j", 0.052, 0.2561, 0.312]], "relaxed_in": "r²SCAN", "starting_structure": "a calculated one from the Alexandria database"}, "ground_state": {"method": "r²SCAN", "program": "dft", "energy_above_hull_meV_per_atom": 20, "magnetic_order": "none"}, "notes_on_the_results": {"notes": ["The remaining notes are on the crystal's structure and ground state.", "Another structure of this formula, one from Alexandria in space group P2_1/c, lies 20 meV per atom below the crystal."]}, "run_times": {"this_property": ["HSE06 single point (10 atoms, 48 k-points): 6 s on 16 vCPUs (Intel Xeon).", "HSE06 DFPT permittivity and Born charges with their ground state (10 atoms, 48 k-points, further k-points of its own for the field's response): 26 s on 16 vCPUs (AMD EPYC).", "Together these used 8.5 vCPU-minutes."]}}